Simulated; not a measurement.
{"formula": "GdAlO3", "space_group": "R-3c", "property": "lattice thermal conductivity", "of": {"temperature_K": 300}, "method": {"name": "the phonons' Boltzmann equation with three-phonon, four-phonon and isotope scattering but none by spins, and wave-like tunnelling between branches, on forces from r²SCAN", "program": "The DFT code, phono3py 4.13 and FourPhonon 1.3, with our own scripts for the force constants", "known_error": "In our test of r²SCAN near 300 K on 44 crystals that are bonded in three dimensions, it lay typically 13% above single crystals' measured values and 50% above polycrystals', and one in ten was off by a factor of 2. None of those was a metal or a magnet, or held hydrogen."}, "notes": ["The crystal is taken as perfectly ordered, and any mixing of its elements on one kind of site, as in a solid solution, would usually lower the conductivity, and greatly if their masses differ widely.", "The conductivity is a mean over directions, for the perfect lattice as it is at 0 K, whether or not that survives to this temperature.", "The force constants were fitted to the forces in 96 randomly displaced supercells, with Born charges found by perturbation theory with PBEsol, on the crystal as relaxed in that.", "The forces are those of the antiferromagnetic state that was calculated, at 0 K. Heat that the spins carry is left out, and so is their scattering of phonons. That scattering would lower the lattice's part, above all where the spins are disordered. In our test at 300 K, MnF₂, MnO and MnTe, and NiO and Fe₂O₃ with a U, came out at 0.7 to 1.4 times their measured conductivities, but Cr₂O₃ at 3.4 times.", "The strongest bonds set the cubic forces' share, which says little of a loosely held atom.", "The carriers' medians are weighted by the heat that each mode carries, and that of the free path needn't be the product of the other two. These medians follow whichever modes still carry the heat, so more scattering can raise them.", "Branches are counted from the lowest at each wavevector.", "The phonons' mesh has 1,215 wavevectors, and a listed mode's share of the heat is that of all its equivalent wavevectors together. The modes nearest Γ also stand for the longer waves that the mesh misses, so their shares, and those of the lowest frequencies, depend on the mesh. The four-phonon rates are sampled at random, so the lifetime and share of a mode that is scattered mostly that way can be far off.", "Tunnelling between branches is in the conductivity, and is left out of the shares of the heat and of the medians.", "The grains' walls are taken to scatter every phonon. The values by axis within one grain have the bulk crystal's tunnelling.", "The heat capacity and the diffusivity too are the vibrations' alone.", "Wavevectors q are in the reciprocal axes of the conventional cell.", "The remaining notes are on the crystal's structure and ground state.", "The gap in r²SCAN is typically 20 to 30% too narrow, by our tests.", "r²SCAN can choose the wrong magnetic order, or give one to a crystal that really has none."], "values": {"conductivity_W_per_m_K": 6.4, "conductivity_by_axis_W_per_m_K": {"a": 6.0, "b": 6.0, "c": 7.1}, "isotopically_pure_conductivity_W_per_m_K": 6.4, "conductivity_in_100_nm_grains_W_per_m_K": 4.9, "conductivity_by_axis_within_one_100_nm_grain_W_per_m_K": {"a": 4.3, "b": 4.3, "c": 6.1}, "frequency_below_which_heat_is_carried_in_100_nm_grains_cm-1": {"50%": 240, "90%": 526}, "percent_of_heat_by_the_lowest_three_branches_in_100_nm_grains": 27, "lattice_thermal_diffusivity_mm2_per_s": 2.2, "isochoric_heat_capacity_MJ_per_m3_K": 2.96, "heat_carriers": {"median_free_path_nm": 4.2, "median_speed_km_per_s": 3.5, "median_lifetime_ps": 1.7, "percent_of_heat_capacity_that_carries_half_the_heat": 3.4}, "frequency_below_which_heat_is_carried_cm-1": {"50%": 100, "90%": 492}, "percent_of_heat_by_frequency_cm-1": {"0 to 100": 50, "100 to 200": 8, "200 to 300": 9, "300 to 400": 14, "400 to 500": 10, "500 to 600": 6, "over 600": 4}, "percent_of_heat_by_branch": {"1": 10, "2": 21, "3": 3, "4": 17, "5": 2, "6": 2, "7 to 30": 44}, "modes_that_carry_the_most_heat": [{"branch": 4, "at": "q = (1/9, 0, 0)", "equivalent_wavevectors": 6, "frequency_cm-1": 57, "speed_km_per_s": 6.5, "lifetime_ps": 31, "percent_of_heat": 9.1}, {"branch": 2, "at": "q = (1/9, 0, 0)", "equivalent_wavevectors": 6, "frequency_cm-1": 33, "speed_km_per_s": 3.9, "lifetime_ps": 61, "percent_of_heat": 6.5}, {"branch": 4, "at": "q = (0, 1/9, 1/5)", "equivalent_wavevectors": 6, "frequency_cm-1": 64, "speed_km_per_s": 6.1, "lifetime_ps": 16, "percent_of_heat": 3.2}, {"branch": 2, "at": "q = (0, 1/9, 1/5)", "equivalent_wavevectors": 6, "frequency_cm-1": 41, "speed_km_per_s": 4.0, "lifetime_ps": 33, "percent_of_heat": 3.0}, {"branch": 4, "at": "q = (1/9, 0, 1/5)", "equivalent_wavevectors": 6, "frequency_cm-1": 68, "speed_km_per_s": 6.1, "lifetime_ps": 10, "percent_of_heat": 2.1}, {"branch": 2, "at": "q = (1/9, 0, 1/5)", "equivalent_wavevectors": 6, "frequency_cm-1": 38, "speed_km_per_s": 3.6, "lifetime_ps": 26, "percent_of_heat": 1.8}, {"branch": 1, "at": "q = (1/9, 0, 0)", "equivalent_wavevectors": 6, "frequency_cm-1": 31, "speed_km_per_s": 3.6, "lifetime_ps": 19, "percent_of_heat": 1.7}, {"branch": 1, "at": "q = (1/9, 0, 1/5)", "equivalent_wavevectors": 6, "frequency_cm-1": 36, "speed_km_per_s": 3.5, "lifetime_ps": 23, "percent_of_heat": 1.6}], "heat_capacity_weighted_anharmonic_linewidth_percent_of_frequency": 3.0, "cubic_forces_at_classical_thermal_displacements_percent_of_harmonic": 12, "four_phonon_percent_of_heat_carrying_phonons_scattering": 19, "tunnelling_percent_of_conductivity": 8}, "structure": {"cell": {"a": 5.29, "c": 12.74}, "sites": [["Gd", "6a", 0, 0, 0.25], ["Al", "6b", 0, 0, 0], ["O", "18e", 0.4347, 0, 0.25]], "relaxed_in": "r²SCAN", "starting_structure": "a calculated one from the Open Quantum Materials Database"}, "ground_state": {"method": "r²SCAN", "program": "dft", "energy_above_hull_meV_per_atom": 10, "magnetic_order": "antiferromagnetic"}, "notes_on_the_results": {"notes": ["The conductivity would be 31% higher without four-phonon scattering, and 1% lower in the relaxation-time approximation.", "Our own correction for the longest sound waves, which phono3py's mesh samples poorly, gives 12% of the conductivity.", "Tunnelling isn't calculated again for the mean values without four-phonon scattering, with one isotope of each element and in grains, but is held at 0.53 W/(m K).", "By the fitted force constants, the lowest optical mode at Γ is 41 cm⁻¹, with 69% of its kinetic energy on O and 31% on Gd; and the lowest mode of the waves that double the cell, at q = (0, 1/2, 1), is 59 cm⁻¹, with 84% of its kinetic energy on Gd and 16% on O.", "A separate calculation of its harmonic spectrum, by frozen waves, found no imaginary mode at its own wavevectors.", "The remaining notes are on the crystal's structure and ground state.", "The crystal lies 10 meV per atom above another structure of this formula, a measured one (COD 2014561) in space group Pnma."]}, "run_times": {"this_property": ["Drawing of randomly displaced supercells: 1 s on 4 vCPUs (AMD EPYC).", "r²SCAN single point, 82 runs (spin-polarised): from 11 s (40 atoms, 12 k-points) to 33 s (50 atoms, 16 k-points) on 16 vCPUs (AMD EPYC), summing to 23 min.", "r²SCAN single point, 18 runs (spin-polarised): from 21 s (30 atoms, 9 k-points) to 33 s (30 atoms, 12 k-points) on 4 vCPUs (AMD EPYC), summing to 7.7 min.", "PBEsol single point, 2 runs (10 atoms, spin-polarised): 8 s (108 k-points) and 11 s (7×7×7 k-mesh) on 4 vCPUs (AMD EPYC).", "PBEsol relaxation (10 atoms, 108 k-points, spin-polarised, 6 steps): 10 s on 4 vCPUs (AMD EPYC).", "PBEsol single point with band energies, 2 runs (10 atoms, 7×7×7 k-mesh, spin-polarised): 16 s (bands at 19 k-points) and 24 s (bands at 66 k-points) on 4 vCPUs (AMD EPYC).", "PBEsol DFPT permittivity and Born charges with their ground state (10 atoms, 108 k-points, 144-point k-mesh for the field's response in a reduced basis, 480-point k-mesh for the sum of the electric susceptibility, spin-polarised): 73 s on 16 vCPUs (AMD EPYC).", "phono3py and FourPhonon, phonon Boltzmann transport with three-phonon scattering and randomly sampled four-phonon processes, after a fit of force constants to given forces (10 atoms, 1,215 three-phonon q-points): 2.8 min on 16 vCPUs (AMD EPYC).", "Together these used 7.9 vCPU-hours."]}}